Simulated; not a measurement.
{"formula": "Zn2Si2SbAs3", "space_group": "C2", "property": "point defect", "of": {"defect": "As on Sb's site"}, "method": {"name": "r²SCAN supercell at one k-point, searched from several starting structures in PBEsol, corrected for its size, and set against HSE06's band edges", "program": "VASP 6.6.1, with our DFT code for the band edges and the permittivity, and pydefect 0.10.1 for the correction"}, "notes": ["Charges from +2 to −2 were calculated, in a supercell of 48 atoms whose images lie 10.6 Å apart. There, at one mean-value k-point, away from Γ, VASP relaxed 18 defect structures with PBEsol, and then, with r²SCAN, the best at each charge that the defect held. A relaxation stops, often at its first step in the second functional, once it is predicted to gain under 4 meV more in the first or 8 meV in the second, and that gain is counted. One that runs out of steps may have up to 50 meV left. The size correction (after Kumagai and Oba) uses a static permittivity of 13.1 to 13.9 by axis.", "An electron that might trap itself beside it wasn't sought. Only the nearest neighbours are listed, so longer bonds may be left out."], "caution": "Some of these results are doubtful; see the notes after them.", "values": {"host_band_gap_eV": 1.38, "stable_charges": [0], "transition_levels": [], "formation_energy_with_fermi_level_at_valence_band_top_eV": {"0": -0.22}, "formation_energy_with_fermi_level_in_mid_gap_eV": -0.22, "growth_for_these_energies": {"favours_the_defect": "most", "chemical_potentials_from_elements_at_0_K_eV": {"As": -0.41, "Sb": 0.0}, "in_equilibrium_with": ["the phases into which the crystal would decompose, in its place", "elemental Si", "solid ZnSb₂ (structure by analogy)", "solid ZnSiAs₂ from the Materials Project"]}}, "structure": {"cell": {"a": 12.498, "b": 5.71, "c": 5.738, "beta": 116.67}, "sites": [["Zn", "4c", 0.1306, 0, 0.8673], ["Si", "4c", 0.1291, 0.5255, 0.3906], ["Sb", "2a", 0, 0.2702, 0], ["As", "2b", 0, 0.755, 0.5], ["As", "4c", 0.2499, 0.2658, 0.7359]], "relaxed_in": "r²SCAN", "starting_structure": "a calculated one, made by putting other elements into a structure from the Materials Project or the Crystallography Open Database and relaxing it with the learned potential PET-OMat"}, "ground_state": {"method": "r²SCAN", "program": "our DFT code", "energy_above_hull_meV_per_atom": 32, "magnetic_order": "none"}, "notes_on_the_results": {"notes": ["Its formation energy is below zero at every Fermi level, so either the crystal takes up this defect in bulk, or a competing phase that would limit it isn't listed.", "Aligned by the mean electrostatic potential, HSE06's valence-band top lies 0.21 eV below r²SCAN's, and its conduction-band bottom 0.15 eV above r²SCAN's, whose gap is 1.02 eV with the supercell's settings. These values leave out spin–orbit coupling, which narrows the ground state's gap by 0.09 eV. Unless it is said below, a deep level stays put while those edges move, so its depth changes by that edge's shift.", "The defect is neutral at every Fermi level, with no level in the gap.", "At a charge of 0, it has 2 Si at 2.40 Å and 2 Zn at 2.47 Å, where Sb had 2 Si at 2.55 Å and 2 Zn at 2.60 Å.", "These energies put the crystal 32 meV per atom above its competing phases of other formulas, so it is taken as level with them, which narrows the chemical potentials' range or fixes them.", "These numbers aren't settled, and are only for information. With the Fermi level at the valence-band top, the formation energy came out at 1.23 eV at a charge of +2.", "With the Fermi level at the valence-band top, the formation energy is 3.81 eV at a charge of −2. By these runs that charge is never stable, and in a larger cell the defect may not keep it.", "The remaining notes are on the crystal's structure and ground state.", "Without spin–orbit coupling, a narrow gap in r²SCAN of a compound of Sb, Te, Hg or Tl can be too wide as well as too narrow."], "on_the_method": {"known_error": "This sort of defect wasn't checked systematically, but donors' levels deeper than 0.1 eV were 0.4 eV from measured ones on average, and anion vacancies' 0.6 eV; formation energies were 0.5 eV off for Schottky and Frenkel pairs, nearly all in halides, and a like calculation of neutral oxygen vacancies was 0.8 eV off."}}, "run_times": {"this_property": ["Our DFT code, r²SCAN single point (8 atoms, 48 k-points): 6 s on 4 vCPUs (AMD EPYC 9R45).", "Our DFT code, HSE06 single point with band energies (8 atoms, 75 k-points, bands at 2 k-points): 1.7 min on 16 vCPUs (AMD EPYC).", "Our DFT code, r²SCAN single point with band energies (8 atoms, 5×5×5 k-mesh, bands at 4 k-points): 13 s on 4 vCPUs (Intel Xeon 6975P-C).", "Our DFT code, r²SCAN DFPT Γ-point phonons, permittivity and Born charges with their ground state (8 atoms, 128 k-points, 432-point k-mesh for the density and further k-points of its own for the field's response): 4.8 min on 16 vCPUs (AMD EPYC).", "pydefect, finite-size charge corrections, 16 runs: 2 to 3 s each on 4 vCPUs (AMD EPYC), summing to 47 s.", "Its runs, timed or not, include those on the perfect crystal, and any on an element, but not those behind its hull of competing phases."]}}